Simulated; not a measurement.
{"formula": "ZnRu2O6", "space_group": "P321", "property": "plasma frequency and Fermi velocity", "method": {"name": "r²SCAN", "program": "The DFT code and BoltzTraP2 26.3.1", "known_error": "In our tests on 28 metals, its plasma frequencies missed the measured ones by 13% in the median and were mostly too high, most of all in the magnets Fe and FeSn, at 1.7 and 2.6 times the measured."}, "notes": ["BoltzTraP2 interpolated the bands from 255 irreducible k-points. The sums over the Fermi surface are at 300 K, without spin–orbit coupling. The plasma frequency is Drude's, unscreened. All electrons are taken to have one mean free path λ, which isn't calculated. Correlations that make electrons heavier are left out.", "These are the figures of the magnetic order that is given, and can change much with that order.", "The remaining notes are on the crystal's structure and ground state.", "Without a U, r²SCAN can turn an insulating oxide or halide with moments into a metal.", "r²SCAN can give a metal moments that are too large, or that the real one lacks, and can choose the wrong order."], "caution": "Some of these results are doubtful; see the notes after them.", "structure": {"cell": {"a": 8.578, "c": 4.321}, "sites": [["Zn", "1a", 0, 0, 0], ["Zn", "2d", "1/3", "2/3", 0.4996], ["Ru", "3e", 0.654, 0, 0], ["Ru", "3f", 0.3202, 0, 0.5], ["O", "6g", 0.1023, 0.5439, 0.7496], ["O", "6g", 0.1105, 0.8797, 0.7548], ["O", "6g", 0.2155, 0.7805, 0.254]], "relaxed_in": "r²SCAN", "starting_structure": "a calculated one from the Alexandria database"}, "values": {"plasma_frequency_eV": 0.74, "rms_fermi_velocity_1e5_m_per_s": 1.45, "resistivity_times_mean_free_path_1e-16_ohm_m2": 149, "lowest_plasma_frequency_eV": 0.65, "highest_plasma_frequency_eV": 0.9, "resistivity_times_mean_free_path_along_best_axis_1e-16_ohm_m2": 91.2, "resistivity_times_mean_free_path_along_worst_axis_1e-16_ohm_m2": 217, "spin_polarisation_of_current_percent": 1}, "ground_state": {"method": "r²SCAN", "program": "dft", "energy_above_hull_meV_per_atom": 45, "magnetic_order": "ferrimagnetic"}, "notes_on_the_results": {"notes": ["The plasma frequency is 0.65 eV in the ab plane and 0.90 along c, with a root mean square of 0.74.", "The resistivity times λ is 217 × 10⁻¹⁶ Ω m² in the ab plane and 91.2 along c, with a harmonic mean of 149.", "The mean plasma frequency is 0.53 eV for the spin of the positive moments and 0.52 eV for the spin of the negative moments, which add in squares. In these sums the two spins have 0.05 and 0.05 states per eV and atom, with root-mean-square velocities of 1.50 and 1.40 × 10⁵ m/s. With one relaxation time, the current's spin polarisation is 1%, in favour of the spin of the positive moments.", "In this method it has few carriers, whose number rests on a slight overlap of the bands, so these figures are only rough.", "The remaining notes are on the crystal's structure and ground state.", "The crystal lies 45 meV per atom above another structure of this formula, one built by analogy with a form of MgRu₂O₆, in space group P4_2/mnm.", "Its opposed Ru moments are equal, as in an antiferromagnet, and it counts as ferrimagnetic only because no symmetry relates their sites.", "The ground state leaves out spin–orbit coupling, which is strong on Ru, and can change or remove the moments, and with them the order and any gap."]}, "run_times": {"this_property": ["r²SCAN single point with band energies, 5 runs (27 atoms, 360 k-points, spin-polarised): from 64 s (bands at 44 k-points) to 3.5 min (bands at 320 k-points) on 16 vCPUs (AMD EPYC), summing to 12 min.", "BoltzTraP2, band interpolation and Boltzmann transport, 3 runs (27 atoms, 10 bands): from 4 s (255 irreducible k-points) to 5 s (115 irreducible k-points) on 4 vCPUs (AMD EPYC), summing to 14 s.", "Together these used 3.2 vCPU-hours."]}}